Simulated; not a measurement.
{"formula": "Sm2TiO5", "space_group": "Pnma", "property": "infrared spectrum", "method": {"name": "r²SCAN, from the harmonic vibrations at Γ and the Born charges", "program": "our DFT code", "known_error": "In our tests of r²SCAN on 200 measured infrared and Raman lines of 41 crystals, half of the frequencies were within 1.6% and nine in ten within 7%, soft ones worst, but no intensity was compared with a measurement; none of those tests used our PAW files with 4f in the core."}, "notes": ["By symmetry, the optical modes are 16Ag + 8B1g + 16B2g + 8B3g, seen in Raman spectra alone; 15B1u + 7B2u + 15B3u, seen in infrared spectra alone; and 8Au, seen in neither.", "Only a few kinds of bond are examined in naming a mode's motion, so it may also stretch others.", "The lines are at their harmonic, transverse frequencies. Stability away from Γ wasn't calculated. Intensities are areas, averaged over directions and for a mole of the formula as it's written. A relative one has the largest as 100, and is null where symmetry forbids the line. Brackets give the direction of the field that is absorbed. Only the main shares of the kinetic energy are given.", "The remaining notes are on the crystal's structure and ground state.", "Sm is calculated as trivalent, with its 4f electrons held in the core, so their moment and levels are left out. Its PAW file is pslibrary's, regenerated with an added f projector that was set by agreement with VASP.", "Sm's empty 4f level may really lie below the conduction band, and narrow the gap.", "The gap in r²SCAN is usually too narrow, unless a real 4f level lies inside it."], "caution": "The crystal's structure or ground state is in some doubt; see the notes after the results.", "structure": {"cell": {"a": 10.581, "b": 3.78, "c": 11.397}, "sites": [["Sm", "4c", 0.1096, 0.25, 0.2215], ["Sm", "4c", 0.1375, 0.25, 0.5557], ["Ti", "4c", 0.1789, 0.25, 0.8778], ["O", "4c", 0.0156, 0.25, 0.8434], ["O", "4c", 0.2232, 0.25, 0.0384], ["O", "4c", 0.2621, 0.25, 0.7298], ["O", "4c", 0.2646, 0.25, 0.3805], ["O", "4c", 0.4921, 0.25, 0.1044]], "relaxed_in": "r²SCAN", "starting_structure": "a calculated one from the Materials Project"}, "values": {"infrared_active_lines": 37, "strongest_line_cm-1": 314, "its_intensity_km_per_mol": 1423, "total_intensity_km_per_mol": 8252, "highest_polar_longitudinal_frequency_cm-1": 874, "lines": [{"frequency_cm-1": 71, "symmetry": "B2g", "relative_intensity": null, "raman_active": true, "kinetic_energy": "Sm 71%, O 22%"}, {"frequency_cm-1": 73, "symmetry": "Ag", "relative_intensity": null, "raman_active": true, "kinetic_energy": "Sm 62%, Ti 19%, O 18%"}, {"frequency_cm-1": 79, "symmetry": "Ag", "relative_intensity": null, "raman_active": true, "kinetic_energy": "Sm 80%"}, {"frequency_cm-1": 85, "symmetry": "Au", "relative_intensity": null, "raman_active": false, "kinetic_energy": "Sm 89%"}, {"frequency_cm-1": 86, "symmetry": "B1g", "relative_intensity": null, "raman_active": true, "kinetic_energy": "Sm 71%, Ti 18%"}, {"frequency_cm-1": 87, "symmetry": "B3g", "relative_intensity": null, "raman_active": true, "kinetic_energy": "Sm 85%"}, {"frequency_cm-1": 90, "symmetry": "B1u (∥ c)", "relative_intensity": 0, "raman_active": false, "kinetic_energy": "Sm 86%"}, {"frequency_cm-1": 100, "symmetry": "B3u (∥ a)", "relative_intensity": 0, "raman_active": false, "kinetic_energy": "Sm 94%"}, {"frequency_cm-1": 104, "symmetry": "Au", "relative_intensity": null, "raman_active": false, "kinetic_energy": "Sm 93%"}, {"frequency_cm-1": 107, "symmetry": "Ag", "relative_intensity": null, "raman_active": true, "kinetic_energy": "Sm 90%"}, {"frequency_cm-1": 109, "symmetry": "B1g", "relative_intensity": null, "raman_active": true, "kinetic_energy": "Sm 94%"}, {"frequency_cm-1": 110, "symmetry": "B2u (∥ b)", "relative_intensity": 0, "raman_active": false, "kinetic_energy": "Sm 91%"}, {"frequency_cm-1": 113, "symmetry": "B3g", "relative_intensity": null, "raman_active": true, "kinetic_energy": "Sm 89%"}, {"frequency_cm-1": 114, "symmetry": "B3u (∥ a)", "relative_intensity": 0, "raman_active": false, "kinetic_energy": "Sm 69%, O 18%"}, {"frequency_cm-1": 116, "symmetry": "B1u (∥ c)", "relative_intensity": 1, "raman_active": false, "kinetic_energy": "Sm 66%, O 26%"}, {"frequency_cm-1": 130, "symmetry": "B2g", "relative_intensity": null, "raman_active": true, "kinetic_energy": "Sm 90%"}, {"frequency_cm-1": 139, "symmetry": "B3u (∥ a)", "relative_intensity": 0, "raman_active": false, "kinetic_energy": "Sm 70%, O 25%"}, {"frequency_cm-1": 146, "symmetry": "B2g", "relative_intensity": null, "raman_active": true, "kinetic_energy": "Sm 74%, O 17%"}, {"frequency_cm-1": 154, "symmetry": "Au", "relative_intensity": null, "raman_active": false, "kinetic_energy": "Ti 85%"}, {"frequency_cm-1": 156, "symmetry": "B3g", "relative_intensity": null, "raman_active": true, "kinetic_energy": "Ti 78%"}, {"frequency_cm-1": 160, "symmetry": "B2g", "relative_intensity": null, "raman_active": true, "kinetic_energy": "Sm 86%"}, {"frequency_cm-1": 165, "symmetry": "Ag", "relative_intensity": null, "raman_active": true, "kinetic_energy": "O 52%, Sm 35%"}, {"frequency_cm-1": 166, "symmetry": "B2u (∥ b)", "relative_intensity": 4, "raman_active": false, "kinetic_energy": "Ti 72%, Sm 23%"}, {"frequency_cm-1": 167, "symmetry": "B1u (∥ c)", "relative_intensity": 1, "raman_active": false, "kinetic_energy": "Sm 89%"}, {"frequency_cm-1": 168, "symmetry": "B1g", "relative_intensity": null, "raman_active": true, "kinetic_energy": "Ti 68%, Sm 27%"}, {"frequency_cm-1": 190, "symmetry": "B3u (∥ a)", "relative_intensity": 8, "raman_active": false, "kinetic_energy": "Sm 47%, O 40%"}, {"frequency_cm-1": 193, "symmetry": "Ag", "relative_intensity": null, "raman_active": true, "kinetic_energy": "Sm 69%, O 22%"}, {"frequency_cm-1": 196, "symmetry": "B1u (∥ c)", "relative_intensity": 16, "raman_active": false, "kinetic_energy": "O 57%, Sm 36%"}, {"frequency_cm-1": 212, "symmetry": "B2g", "relative_intensity": null, "raman_active": true, "kinetic_energy": "Sm 50%, O 37%"}, {"frequency_cm-1": 222, "symmetry": "B1u (∥ c)", "relative_intensity": 0, "raman_active": false, "kinetic_energy": "O 49%, Ti 32%, Sm 19%"}, {"frequency_cm-1": 231, "symmetry": "B3u (∥ a)", "relative_intensity": 30, "raman_active": false, "kinetic_energy": "O 46%, Sm 30%, Ti 24%"}, {"frequency_cm-1": 233, "symmetry": "B2g", "relative_intensity": null, "raman_active": true, "kinetic_energy": "O 65%, Ti 23%"}, {"frequency_cm-1": 235, "symmetry": "Ag", "relative_intensity": null, "raman_active": true, "kinetic_energy": "O 60%, Sm 22%, Ti 18%"}, {"frequency_cm-1": 243, "symmetry": "Ag", "relative_intensity": null, "raman_active": true, "kinetic_energy": "O 65%, Sm 19%, Ti 16%"}, {"frequency_cm-1": 246, "symmetry": "B1u (∥ c)", "relative_intensity": 12, "raman_active": false, "kinetic_energy": "O 61%, Ti 22%, Sm 18%"}, {"frequency_cm-1": 257, "symmetry": "B2g", "relative_intensity": null, "raman_active": true, "kinetic_energy": "O 66%, Ti 33%"}, {"frequency_cm-1": 260, "symmetry": "Ag", "relative_intensity": null, "raman_active": true, "kinetic_energy": "O 76%, Sm 17%"}, {"frequency_cm-1": 269, "symmetry": "B3u (∥ a)", "relative_intensity": 2, "raman_active": false, "kinetic_energy": "O 69%, Ti 27%"}, {"frequency_cm-1": 271, "symmetry": "B2u (∥ b)", "relative_intensity": 78, "raman_active": false, "kinetic_energy": "O 90%"}, {"frequency_cm-1": 274, "symmetry": "Au", "relative_intensity": null, "raman_active": false, "kinetic_energy": "O 92%"}, {"frequency_cm-1": 284, "symmetry": "B2g", "relative_intensity": null, "raman_active": true, "kinetic_energy": "O 76%, Ti 20%"}, {"frequency_cm-1": 289, "symmetry": "B3u (∥ a)", "relative_intensity": 18, "raman_active": false, "kinetic_energy": "O 95%"}, {"frequency_cm-1": 289, "symmetry": "B3g", "relative_intensity": null, "raman_active": true, "kinetic_energy": "O 90%"}, {"frequency_cm-1": 302, "symmetry": "B1g", "relative_intensity": null, "raman_active": true, "kinetic_energy": "O 97%"}, {"frequency_cm-1": 314, "symmetry": "B2u (∥ b)", "relative_intensity": 100, "raman_active": false, "kinetic_energy": "O 89%", "motion": "stretches Ti–O"}, {"frequency_cm-1": 315, "symmetry": "B1u (∥ c)", "relative_intensity": 29, "raman_active": false, "kinetic_energy": "O 88%"}, {"frequency_cm-1": 316, "symmetry": "B1u (∥ c)", "relative_intensity": 2, "raman_active": false, "kinetic_energy": "O 98%"}, {"frequency_cm-1": 320, "symmetry": "B3g", "relative_intensity": null, "raman_active": true, "kinetic_energy": "O 93%"}, {"frequency_cm-1": 322, "symmetry": "Au", "relative_intensity": null, "raman_active": false, "kinetic_energy": "O 94%"}, {"frequency_cm-1": 330, "symmetry": "B2u (∥ b)", "relative_intensity": 6, "raman_active": false, "kinetic_energy": "O 95%"}, {"frequency_cm-1": 332, "symmetry": "B1g", "relative_intensity": null, "raman_active": true, "kinetic_energy": "O 88%"}, {"frequency_cm-1": 335, "symmetry": "B3u (∥ a)", "relative_intensity": 0, "raman_active": false, "kinetic_energy": "O 87%"}, {"frequency_cm-1": 342, "symmetry": "Au", "relative_intensity": null, "raman_active": false, "kinetic_energy": "O 92%", "motion": "stretches Ti–O"}, {"frequency_cm-1": 352, "symmetry": "B3u (∥ a)", "relative_intensity": 2, "raman_active": false, "kinetic_energy": "O 85%"}, {"frequency_cm-1": 353, "symmetry": "B3g", "relative_intensity": null, "raman_active": true, "kinetic_energy": "O 95%"}, {"frequency_cm-1": 357, "symmetry": "B1g", "relative_intensity": null, "raman_active": true, "kinetic_energy": "O 98%"}, {"frequency_cm-1": 375, "symmetry": "B2g", "relative_intensity": null, "raman_active": true, "kinetic_energy": "O 95%"}, {"frequency_cm-1": 375, "symmetry": "Ag", "relative_intensity": null, "raman_active": true, "kinetic_energy": "O 97%"}, {"frequency_cm-1": 382, "symmetry": "B2g", "relative_intensity": null, "raman_active": true, "kinetic_energy": "O 88%"}, {"frequency_cm-1": 386, "symmetry": "Ag", "relative_intensity": null, "raman_active": true, "kinetic_energy": "O 98%"}, {"frequency_cm-1": 395, "symmetry": "B1u (∥ c)", "relative_intensity": 19, "raman_active": false, "kinetic_energy": "O 78%, Ti 20%"}, {"frequency_cm-1": 398, "symmetry": "B3u (∥ a)", "relative_intensity": 18, "raman_active": false, "kinetic_energy": "O 92%"}, {"frequency_cm-1": 429, "symmetry": "B1g", "relative_intensity": null, "raman_active": true, "kinetic_energy": "O 98%"}, {"frequency_cm-1": 431, "symmetry": "Au", "relative_intensity": null, "raman_active": false, "kinetic_energy": "O 98%"}, {"frequency_cm-1": 447, "symmetry": "B2g", "relative_intensity": null, "raman_active": true, "kinetic_energy": "O 85%"}, {"frequency_cm-1": 452, "symmetry": "Ag", "relative_intensity": null, "raman_active": true, "kinetic_energy": "O 77%, Ti 23%"}, {"frequency_cm-1": 455, "symmetry": "B1u (∥ c)", "relative_intensity": 2, "raman_active": false, "kinetic_energy": "O 91%"}, {"frequency_cm-1": 457, "symmetry": "B1u (∥ c)", "relative_intensity": 41, "raman_active": false, "kinetic_energy": "O 66%, Ti 34%"}, {"frequency_cm-1": 458, "symmetry": "Ag", "relative_intensity": null, "raman_active": true, "kinetic_energy": "O 86%"}, {"frequency_cm-1": 459, "symmetry": "B2u (∥ b)", "relative_intensity": 8, "raman_active": false, "kinetic_energy": "O 99%"}, {"frequency_cm-1": 459, "symmetry": "B3g", "relative_intensity": null, "raman_active": true, "kinetic_energy": "O 99%"}, {"frequency_cm-1": 468, "symmetry": "B2g", "relative_intensity": null, "raman_active": true, "kinetic_energy": "O 95%"}, {"frequency_cm-1": 484, "symmetry": "B3u (∥ a)", "relative_intensity": 5, "raman_active": false, "kinetic_energy": "O 89%"}, {"frequency_cm-1": 502, "symmetry": "B2g", "relative_intensity": null, "raman_active": true, "kinetic_energy": "O 96%"}, {"frequency_cm-1": 504, "symmetry": "B1u (∥ c)", "relative_intensity": 0, "raman_active": false, "kinetic_energy": "O 97%"}, {"frequency_cm-1": 504, "symmetry": "Ag", "relative_intensity": null, "raman_active": true, "kinetic_energy": "O 89%"}, {"frequency_cm-1": 534, "symmetry": "B3u (∥ a)", "relative_intensity": 0, "raman_active": false, "kinetic_energy": "O 95%"}, {"frequency_cm-1": 555, "symmetry": "Ag", "relative_intensity": null, "raman_active": true, "kinetic_energy": "O 76%, Ti 24%", "motion": "stretches Ti–O"}, {"frequency_cm-1": 556, "symmetry": "B1u (∥ c)", "relative_intensity": 71, "raman_active": false, "kinetic_energy": "O 77%, Ti 23%", "motion": "stretches Ti–O"}, {"frequency_cm-1": 568, "symmetry": "B2u (∥ b)", "relative_intensity": 14, "raman_active": false, "kinetic_energy": "O 99%", "motion": "stretches Ti–O"}, {"frequency_cm-1": 568, "symmetry": "B3g", "relative_intensity": null, "raman_active": true, "kinetic_energy": "O 99%", "motion": "stretches Ti–O"}, {"frequency_cm-1": 575, "symmetry": "B1g", "relative_intensity": null, "raman_active": true, "kinetic_energy": "O 99%", "motion": "stretches Ti–O"}, {"frequency_cm-1": 575, "symmetry": "Au", "relative_intensity": null, "raman_active": false, "kinetic_energy": "O 99%", "motion": "stretches Ti–O"}, {"frequency_cm-1": 611, "symmetry": "B3u (∥ a)", "relative_intensity": 44, "raman_active": false, "kinetic_energy": "O 75%, Ti 25%", "motion": "stretches Ti–O"}, {"frequency_cm-1": 659, "symmetry": "Ag", "relative_intensity": null, "raman_active": true, "kinetic_energy": "O 82%, Ti 18%", "motion": "stretches Ti–O"}, {"frequency_cm-1": 661, "symmetry": "B2g", "relative_intensity": null, "raman_active": true, "kinetic_energy": "O 84%", "motion": "stretches Ti–O"}, {"frequency_cm-1": 686, "symmetry": "B1u (∥ c)", "relative_intensity": 0, "raman_active": false, "kinetic_energy": "O 96%", "motion": "stretches Ti–O"}, {"frequency_cm-1": 698, "symmetry": "B2g", "relative_intensity": null, "raman_active": true, "kinetic_energy": "O 77%, Ti 21%", "motion": "stretches Ti–O"}, {"frequency_cm-1": 706, "symmetry": "B3u (∥ a)", "relative_intensity": 2, "raman_active": false, "kinetic_energy": "O 83%, Ti 16%", "motion": "stretches Ti–O"}, {"frequency_cm-1": 792, "symmetry": "Ag", "relative_intensity": null, "raman_active": true, "kinetic_energy": "O 82%, Ti 18%", "motion": "stretches Ti–O"}, {"frequency_cm-1": 815, "symmetry": "B3u (∥ a)", "relative_intensity": 41, "raman_active": false, "kinetic_energy": "O 77%, Ti 22%", "motion": "stretches Ti–O"}, {"frequency_cm-1": 831, "symmetry": "B2g", "relative_intensity": null, "raman_active": true, "kinetic_energy": "O 77%, Ti 23%", "motion": "stretches Ti–O"}, {"frequency_cm-1": 852, "symmetry": "B1u (∥ c)", "relative_intensity": 3, "raman_active": false, "kinetic_energy": "O 76%, Ti 24%", "motion": "stretches Ti–O"}]}, "ground_state": {"method": "r²SCAN", "program": "our DFT code", "energy_above_hull_meV_per_atom": 0, "magnetic_order_without_4f_moments": "none"}, "notes_on_the_results": {"notes": ["The Born charges, as means over directions and each element's atoms, are 4.01 for Sm, 4.46 for Ti and −2.50 for O. A line's dipole needn't follow from the mean Born charges, since their principal values run from 3.55 to 5.12 for Ti and from −4.06 to −1.03 for O.", "The remaining notes are on the crystal's structure and ground state.", "Learned potentials relaxed some other structures of this formula and put them higher, and DFT didn't calculate them, so one may still be lower."]}, "run_times": {"this_property": ["Our DFT code, r²SCAN DFPT Γ-point phonons, permittivity and Born charges with their ground state (32 atoms, 20 k-points, 80-point k-mesh for the field's response in a reduced basis): 15 min on 16 vCPUs (AMD EPYC)."]}}